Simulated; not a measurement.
{"formula": "LaAc3N4", "space_group": "Cmmm", "property": "band gap", "method": {"name": "HSE06, without phonons or spin–orbit coupling, but for the values that name the coupling", "program": "dft", "known_error": "In our tests on 27 semiconductors to which it gave under 1 eV, HSE06 missed the measured gap by 0.2 eV on average."}, "notes": ["The change that spin–orbit coupling makes to the gap is from HSE06 made self-consistent with it.", "The gap with the coupling is the one to compare with measurement.", "In our tests on 16 gaps under 4 eV, HSE06 with the coupling was 0.2 eV narrower than measured on average, and it can be 1 eV narrower in an ionic crystal.", "Coordinates of k are in the reciprocal axes of the conventional cell."], "caution": "Some of these results are doubtful; see the notes after them.", "values": {"band_gap_eV": 0.53, "gap_type": "direct", "valence_top_at": "zone-boundary point k = (0, 1, 0.5)", "conduction_bottom_at": "zone-boundary point k = (0, 1, 0.5)", "least_direct_gap_eV": 0.53, "band_gap_with_spin_orbit_eV": 0.17, "least_direct_gap_with_spin_orbit_eV": 0.17}, "structure": {"cell": {"a": 7.75, "b": 10.954, "c": 3.874}, "sites": [["La", "2a", 0, 0, 0], ["Ac", "2b", 0.5, 0, 0], ["Ac", "4f", 0.25, 0.25, 0.5], ["N", "4h", 0.2448, 0, 0.5], ["N", "4i", 0, 0.2467, 0]], "relaxed_in": "r²SCAN", "starting_structure": "a calculated one from the Alexandria database"}, "ground_state": {"method": "r²SCAN", "program": "dft", "energy_above_hull_meV_per_atom": 19, "band_gap_eV": 0.0, "band_gap_with_spin_orbit_eV": 0.0, "magnetic_order": "none"}, "notes_on_the_results": {"notes": ["The structure was relaxed as a metal's, since r²SCAN leaves it no gap.", "In so narrow a gap the coupling may have inverted the bands, which this calculation doesn't check.", "The remaining notes are on the crystal's structure and ground state.", "The ground state's bands, in r²SCAN, touch or overlap only slightly, and that functional can close a real gap.", "Spin–orbit coupling takes the ground state's density of states at the Fermi level from 0.03 to 0.07 per eV per atom."]}, "run_times": {"this_property": ["HSE06 single point (8 atoms, 96 k-points): 11 s on 16 vCPUs (AMD EPYC).", "HSE06 single point with band energies (8 atoms, 96 k-points, bands at 4 k-points): 53 s on 16 vCPUs (Intel Xeon).", "HSE06+SOC single point with band energies, 3 runs (8 atoms, 96 k-points): from 23 min (bands at 1 k-point) to 58 min (bands at 4 k-points) on 32 vCPUs (Intel Xeon), summing to 2.0 h.", "Together these used 65 vCPU-hours."]}}